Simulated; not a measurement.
{"material": "amorphous Zr₆₆Al₂₂Ti₁₂ oxide", "nominal_atomic_percent": {"Al": 7.61, "O": 65.4, "Ti": 4.15, "Zr": 22.84}, "how_its_cells_were_made": "The learned potential PET-MAD-S 1.6 cooled 6 melts of about 101 atoms (starting temperature 3600 to 4100 K) at 79 to 90 K/ps, with its pressure corrected to DFT's, to 45% of their starting temperature, and then to 300 K in a few ps. VASP, in r²SCAN+rVV10 without spin, then relaxed each glass's atoms and volume at 0 K. Springs kept the hot anions from pairing. So fast a quench leaves more disorder than a real glass has, and the composition may really crystallise or unmix.", "cell": "Number 5 of 6. One cell's values scatter about the glass's.", "atoms_in_the_cell": {"Al": 8, "O": 66, "Ti": 4, "Zr": 23}, "structure": {"method": "A learned potential's quench, last relaxed in r²SCAN+rVV10 by our DFT code.", "cubic_cell_side_angstrom": 10.577, "positions_angstrom": {"Al": [[8.26, 1.27, 2.66], [3.74, 9.68, 9.52], [7.52, 5.55, 8.15], [7.22, 4.18, 3.07], [5.17, 1.53, 2.94], [3.53, 3.97, 1.17], [3.52, 8.21, 7.53], [5.51, 9.22, 1.42]], "O": [[8.12, 6.16, 6.54], [7.4, 0.23, 8.21], [0.86, 0.7, 0.49], [0.88, 5.65, 0.59], [9.1, 9.55, 0.61], [0.33, 7.96, 9.93], [4.66, 9.57, 7.87], [3.97, 7.52, 9.29], [0.02, 6.87, 3.42], [5.45, 2.56, 9.05], [7.13, 3.02, 5.85], [8.81, 7.03, 1.34], [9.43, 1.74, 1.44], [2.85, 3.97, 5.67], [5.88, 5.43, 2.51], [8.42, 2.75, 3.55], [2.21, 8.96, 8.49], [5.01, 1.75, 6.71], [9.17, 1.97, 6.87], [10.48, 0.06, 8.51], [2.98, 4.64, 2.74], [3.31, 4.1, 8.37], [5.68, 0.28, 4.35], [3.03, 8.85, 5.96], [8.26, 5.13, 4.23], [4.44, 0.06, 1.93], [8.58, 7.94, 4.43], [4.96, 7.53, 1.45], [8.87, 8.43, 8.37], [2.18, 3.15, 0.39], [2.77, 9.98, 3.89], [1.55, 6.04, 8.4], [7.74, 1.91, 10.04], [3.88, 6.58, 6.93], [5.78, 4.75, 7.18], [1.33, 2.62, 8.16], [7.9, 4.53, 1.47], [8.04, 3.86, 8.29], [10.34, 3.25, 10.22], [3.6, 0.88, 9.7], [6.27, 6.91, 8.08], [0.57, 3.88, 2.7], [0.41, 2.22, 5.04], [2.56, 1.0, 6.62], [5.91, 3.08, 3.59], [3.48, 5.34, 0.03], [6.64, 8.69, 6.31], [7.16, 7.96, 10.2], [2.43, 6.65, 4.57], [2.84, 9.15, 0.42], [3.81, 1.96, 4.24], [6.7, 1.15, 1.88], [1.88, 1.69, 2.54], [0.62, 9.33, 2.78], [0.01, 4.86, 5.61], [5.51, 9.85, 10.29], [5.0, 5.35, 4.78], [8.56, 10.39, 3.56], [0.44, 7.32, 6.2], [6.98, 8.74, 2.34], [5.33, 7.82, 4.32], [8.81, 5.87, 9.47], [4.65, 2.65, 1.36], [0.45, 9.84, 6.05], [6.35, 5.21, 9.99], [2.41, 7.1, 2.02]], "Ti": [[0.64, 2.42, 1.31], [1.14, 5.74, 2.39], [9.08, 7.62, 10.09], [9.32, 6.34, 5.12]], "Zr": [[5.13, 3.44, 5.39], [6.69, 8.99, 8.44], [1.44, 4.26, 9.42], [2.22, 10.35, 1.92], [8.44, 3.84, 10.3], [1.94, 5.68, 6.31], [6.92, 9.27, 4.39], [3.49, 2.1, 8.13], [3.93, 0.07, 5.49], [1.98, 3.04, 4.07], [6.8, 6.46, 1.03], [9.5, 0.58, 10.22], [5.59, 1.38, 0.08], [1.42, 8.54, 4.64], [2.24, 7.25, 10.46], [9.14, 3.29, 5.31], [4.23, 6.51, 3.17], [5.93, 6.64, 6.03], [9.28, 8.6, 2.54], [7.06, 2.15, 7.71], [4.68, 5.59, 8.84], [0.27, 8.68, 7.84], [0.47, 1.19, 6.87]]}}, "density": {"method": "The volume that VASP's r²SCAN+rVV10 gave after the learned potential's quench.", "known_error": "It was 4% from the measured density (root mean square) in 45 oxide glasses and dense films.", "g_per_cm3": 5.0}, "thermal_conductivity": {"method": "Calculated by the harmonic theory of Allen and Feldman, in r²SCAN+rVV10 without spin, by our plane-wave PAW DFT code. That relaxed the cell's atoms again at its volume, to 0.003 eV/Å, and found its force constants by perturbation theory, at 500 eV and Γ. They were interpolated to 4×4×4 wavevectors, with the long-ranged forces of the Born charges. A mode's diffusivity sums its couplings to the others by the heat flux, and we gave that sum's delta function a Gaussian's standard deviation of 1.2 meV, which is four spacings of the lower half of the modes. The modes have Bose–Einstein statistics, and the structure is frozen at every temperature. Anharmonicity, the long free paths of sound waves, any electrons' heat and a film's interfaces are left out.", "known_error": "It usually reads low, and it failed its check on films. For about 55 bulk oxide glasses at room temperature, it gave a median 0.8 of the measured value, and 0.65 to 1.1 for eight in ten. About a quarter of those were measured as diffusivities, which we multiplied by our own heat capacities. For 19 oxide and nitride films the median was 0.8 too, but that range was 0.5 to 1.6, and it predicted the changes between one laboratory's films no better than assuming none. In–Zn and In–Ga–Zn oxides read 0.45 to 0.75, and no oxide of Hf or Zr could be checked. Other temperatures are nearly unchecked, and the cold values can be much lower still, as Si₃N₄'s was at 100 K.", "at_300_k_w_per_m_k": 1.06, "along_x_y_and_z_at_300_k_w_per_m_k": [1.05, 1.05, 1.09], "by_temperature_w_per_m_k": {"100 K": 0.476, "150 K": 0.698, "200 K": 0.862, "250 K": 0.98, "300 K": 1.06, "400 K": 1.17, "500 K": 1.23, "600 K": 1.26}}, "dielectric_response": {"method": "Perturbation theory in r²SCAN+rVV10 by our DFT code, on a shifted 2×2×2 mesh, with the ions' part from the harmonic modes at Γ. One soft mode can dominate that part in a cell.", "known_error": "These weren't themselves checked against measurements. In 356 oxide cells both constants were a median 2% above those of a method in VASP, whose static constant erred by about 25% against measured oxides. That one was 1.6 to 1.8 times too high for five of nine films with much La or Zr, and only 0.4 to 0.6 of the four highest measured constants, those of Nb₂O₅, SrTa₂O₆, LaLuO₃ and a bismuth borate.", "electronic_dielectric_constant": 4.52, "static_dielectric_constant": 20.8, "mean_born_charges_e": {"Al": 3.15, "O": -2.46, "Ti": 4.82, "Zr": 5.12}}, "run_times": ["r²SCAN+rVV10 relaxation, perturbation theory with a field and Allen–Feldman sums in our DFT code (101 atoms): 477 s on 16 vCPUs (AMD EPYC)."]}